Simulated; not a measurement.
{"formula": "Be2C", "space_group": "Fm-3m", "property": "point defect", "of": {"defect": "interstitial C"}, "method": {"name": "HSE06 supercell at one k-point, with the atoms held where r²SCAN left them after a search in PBEsol, and corrected for its size", "program": "VASP 6.6.1, with our DFT code for the band gap and the permittivities, and pydefect 0.10.1 for the correction"}, "notes": ["Each charge's spin was chosen at a k-point that splits degenerate levels, and in PBEsol unless another came close there, so a higher one may be the true one. Only the nearest neighbours are listed, so longer bonds may be left out.", "The remaining notes are on the crystal's structure and ground state.", "The gap in r²SCAN is typically 20 to 30% too narrow, by our tests."], "caution": "Some of these results are doubtful; see the notes after them.", "values": {"host_band_gap_eV": 1.91, "stable_charges": [2, 1, 0, -1, -2], "transition_levels": [{"charges": "+2/+1", "above_valence_band_eV": 0.0, "below_conduction_band_eV": 1.91}, {"charges": "+1/0", "above_valence_band_eV": 0.72, "below_conduction_band_eV": 1.2}, {"charges": "0/-1", "above_valence_band_eV": 1.57, "below_conduction_band_eV": 0.34}, {"charges": "-1/-2", "above_valence_band_eV": 1.89, "below_conduction_band_eV": 0.02}]}, "structure": {"cell": {"a": 4.321}, "sites": [["Be", "8c", 0.25, 0.25, 0.25], ["C", "4a", 0, 0, 0]], "relaxed_in": "r²SCAN", "starting_structure": "a measured one from the Crystallography Open Database"}, "ground_state": {"method": "r²SCAN", "program": "our DFT code", "energy_above_hull_meV_per_atom": 0, "magnetic_order": "none"}, "notes_on_the_results": {"notes": ["Charges from +4 to −2 were calculated, in a supercell of 108 atoms whose images lie 9.7 Å apart. There, at one mean-value k-point, away from Γ, VASP relaxed 22 defect structures with PBEsol, and then, with r²SCAN, the best at each charge that the defect held. A relaxation stops, often at its first step in the second functional, once it is predicted to gain under 4 meV more in the first or 8 meV in the second, and that gain is counted. One that runs out of steps may have up to 50 meV left. The size correction (after Kumagai and Oba) uses a static permittivity of 14.5.", "VASP then ran HSE06 on five of the defect's structures and on the perfect cell, with the atoms held. Those are the states that were stable in r²SCAN or might become so, and the hybrid hasn't tested any other charge. The valence-band top is the perfect cell's highest level, moved by r²SCAN's step from its k-point to the true top, and the gap of 1.9 eV is HSE06's by our DFT code.", "As the Fermi level rises through the gap, the defect's charge goes from +2 to +1, then 0, then −1, then −2. (+2/+1) lies 0.00 eV above the valence-band top and 1.91 eV below the conduction-band bottom. (+1/0) lies 0.72 eV above the valence-band top and 1.20 eV below the conduction-band bottom. (0/−1) lies 1.57 eV above the valence-band top and 0.34 eV below the conduction-band bottom. (−1/−2) lies 1.89 eV above the valence-band top and 0.02 eV below the conduction-band bottom.", "Counting from the valence-band top, the study from r²SCAN's energies, in the same gap, has (+2/+1) at 0.20 eV; (+1/0) at 0.93 eV; (0/−1) at 1.66 eV.", "At a charge of +2, it has 1 C at 1.25 Å. At a charge of +1, with one unpaired electron and 44% of the atoms' spin on two C, it has 1 C at 1.30 Å. At a charge of 0, it has 1 C at 1.35 Å. At a charge of −1, with one unpaired electron and 52% of the atoms' spin on two C, it has 1 C at 1.41 Å and 2 Be at 1.60 Å, and one C atom has moved 0.7 Å away from it. At a charge of −2, it has 1 C at 1.46 Å and 2 Be at 1.59 Å, and one C atom has moved 0.7 Å away from it.", "At a charge of +2, HSE06 leaves a force of 0.8 eV/Å, net of any in the perfect cell, on an atom, so that state might gain up to some tenths of an eV by relaxing.", "That near the valence-band top, and at so high a charge, (+2/+1) may not lie in the gap at all, given the error of the correction for the cell's size. That near the conduction-band bottom, and at so high a charge, (−1/−2) may not lie in the gap at all, given the error of the correction for the cell's size."], "on_the_method": {"known_error": "This sort of defect wasn't checked systematically, but donors' levels deeper than 0.1 eV were 0.3 eV from measured ones on average, and anion vacancies' 0.5 eV."}}, "run_times": {"this_property": ["Our DFT code, r²SCAN single point (3 atoms, 432 k-points): 4 s on 4 vCPUs (AMD EPYC).", "Our DFT code, HSE06 single point with band energies (3 atoms, 432 k-points, bands at 1 k-point): 5 s on 16 vCPUs (AMD EPYC).", "Our DFT code, r²SCAN single point with band energies (3 atoms, 10×10×10 k-mesh, bands at 4 k-points): 4 s on 4 vCPUs (AMD EPYC).", "Our DFT code, r²SCAN DFPT Γ-point phonons, permittivity and Born charges with their ground state (3 atoms, 432 k-points, further k-points of its own for the field's response): 6 s on 4 vCPUs (AMD EPYC).", "pydefect, finite-size charge corrections, 28 runs: 2 to 4 s each on 4 vCPUs, summing to 65 s.", "Its runs, timed or not, include those on the perfect crystal, and the semilocal search for the defect's structures."]}}